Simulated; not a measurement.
{"formula": "PrTbH2Br4", "space_group": "P-6m2", "property": "band gap", "method": {"name": "HSE06, without phonons or spin–orbit coupling", "program": "our DFT code"}, "notes": ["HSE06's band edges were sought on its k-mesh, at points where the ground state's bands lie at or near their edges, and where its own levels pointed to a narrower gap. So a place that symmetry doesn't fix is usually taken from those bands, and is only rough.", "Real 4f levels can lie within the gap, and absorb light below it.", "Coordinates of k are in the reciprocal axes of the conventional cell.", "The remaining notes are on the crystal's structure and ground state.", "Pr and Tb are calculated as trivalent, with their 4f electrons held in the core, so those moments and levels are left out. Their PAW files are pslibrary's, regenerated with an added f projector that was set by agreement with VASP."], "values": {"band_gap_eV": 4.42, "gap_type": "indirect", "valence_top_at": "Γ", "conduction_bottom_at": "near k = (0.09, 0.09, 0)", "least_direct_gap_eV": 4.49, "least_direct_gap_at": "near k = (0.06, 0, 0)"}, "structure": {"cell": {"a": 3.923, "c": 14.005}, "sites": [["Pr", "1a", 0, 0, 0], ["Tb", "1b", 0, 0, 0.5], ["H", "1c", "1/3", "2/3", 0], ["H", "1f", "2/3", "1/3", 0.5], ["Br", "2h", "1/3", "2/3", 0.3658], ["Br", "2i", "2/3", "1/3", 0.1423]], "relaxed_in": "r²SCAN+rVV10", "starting_structure": "a calculated one from the Open Quantum Materials Database"}, "ground_state": {"method": "r²SCAN+rVV10", "program": "our DFT code", "energy_above_hull_meV_per_atom": 10, "band_gap_eV": 3.87, "magnetic_order_without_4f_moments": "none"}, "notes_on_the_results": {"notes": ["At their nearest, the two edges' k-points lie 0.29 Å⁻¹ apart."], "on_the_method": {"known_error": "In our tests on ten ionic halides to which it gave 4 to 6 eV, HSE06 was 1.1 to 2.6 eV narrower than the measured band gap."}}, "run_times": {"this_property": ["Our DFT code, HSE06 single point with band energies (8 atoms, 50 k-points, bands at 2 k-points): 36 s on 16 vCPUs (Intel Xeon)."]}}